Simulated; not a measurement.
{"formula": "Sr2CaPd7B2", "space_group": "R-3m", "property": "optical response and colour of a metal", "method": {"name": "r²SCAN", "program": "dft", "known_error": "In our tests on 21 metals, its reflectance near 633 nm missed the measured one by 4 percentage points in the median, but by 19 to 28 in copper, TiN and AuAl₂, and in an earlier test by 38 in VN."}, "notes": ["The spectrum is that of independent particles, without local fields or spin–orbit coupling. The free electrons' damping isn't calculated, but taken as 0.1 eV. The transitions between bands are smeared by 0.1 eV, and their lifetimes, which would smooth peaks and dips, are left out.", "A reflectance is a flat surface's at normal incidence, and the colour is that of its mirror reflection in daylight. They and ε are means over polarisations. The film is free-standing and has that mean ε, and the sunlight is AM1.5G. The sphere is far smaller than the wavelength, and a value for a range is a mean over photon energy.", "The lowest plasmon is taken as the first energy at which ε₁ rises through zero with an ε₂ under 2, or under 5 if that zero is sharp. The strongest peak of energy loss can lie far higher. Over 8 eV ε₁ often grazes zero, so the plasmon can be many eV wide, and another zero could have counted. Its energy hasn't been tested against measurement."], "values": {"unscreened_plasma_energy_of_free_electrons_eV": 2.72, "least_unscreened_plasma_energy_over_polarisations_eV": 2.11, "polarisation_of_plasmon_and_onset": "along c", "lowest_plasmon_eV": 9.61, "interband_onset_eV": null, "reflectance_percent": {"450 nm": 48, "550 nm": 51, "633 nm": 54, "650 nm": 54}, "permittivity_at_633_nm": {"ε1": -0.26, "ε2": 16}, "interband_ε2": {"0.5 eV": 51, "0.75 eV": 51, "1 eV": 39, "1.25 eV": 27, "1.5 eV": 19, "2 eV": 16, "3 eV": 9.2, "5 eV": 5.5}, "plasmonic_quality_−ε1/ε2_at_633_nm": 0.02, "colour_CIELAB": {"L*": 77, "a*": -1, "b*": 3, "C*": 4}, "sunlight_absorbed_by_an_opaque_piece_percent": 43, "daylight_through_a_10_nm_film_percent": 29, "width_of_hyperbolic_range_eV": 0.0, "absorption_of_a_small_sphere_in_water_um2_per_um3": {"400 to 700 nm": 21, "700 to 1350 nm": 6.3}, "mean_interband_ε2_from_800_to_2500_nm": 37}, "structure": {"cell": {"a": 5.555, "c": 23.255}, "sites": [["Sr", "6c", 0, 0, 0.1428], ["Ca", "3a", 0, 0, 0], ["Pd", "3b", 0, 0, 0.5], ["Pd", "18h", 0.1655, 0.8345, 0.3958], ["B", "6c", 0, 0, 0.3317]], "relaxed_in": "r²SCAN", "starting_structure": "a calculated one from the Open Quantum Materials Database"}, "ground_state": {"method": "r²SCAN", "program": "dft", "energy_above_hull_meV_per_atom": 20, "magnetic_order": "none"}, "notes_on_the_results": {"notes": ["The free electrons' plasma energy is 2.72 eV (2.1 across c and 3.6 along c). The plasmon is given for light polarised along c, where the crystal conducts best. That polarisation's ε₁ first rises through zero at 0.93 eV, but with an ε₂ of 27 that is too damped to count as a plasmon. The lowest zero that is sharp, or has little loss, is the plasmon at 9.61 eV.", "For light polarised along c, the ε₂ of the transitions between bands is already over 1 at 0.3 eV, the lowest energy that is looked at, so no onset is given. A clear window, in which it stays under 1 just above the plasmon, is looked for only where the plasmon lies under 5 eV.", "At 633 nm, by axis, ε is 3.1 + 19i across c and −7.1 + 11i along c. Depending on the polarisation, it reflects 50% across c and 60% along c, a contrast of 10 points.", "The absorption of a small sphere of it in water has no strong, clear peak between 0.5 and 5 eV, but rises to 75 μm² per μm³ by 5 eV. The sphere's plasmon needs ε₁ near −3.5 and a small ε₂.", "From 6.65 eV to 7.51 eV, ε₁ is negative for one polarisation and positive for another, and that is the widest of several such stretches. But to count as hyperbolic it has to be larger in size than ε₂ in both, and no such range is 0.05 eV wide. Within that stretch it comes nearest at 6.98 eV, where ε is −0.57 + 2.9i across c and 0.65 + 3.3i along c."]}, "run_times": {"this_property": ["r²SCAN single point with independent-particle optics (12 atoms, 320 k-points, 193 bands, k·p interpolation between the k-points): 2.4 min on 4 vCPUs (AMD EPYC)."]}}